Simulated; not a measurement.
{"formula": "Hf2ZrNi4As4", "space_group": "Pm", "property": "relaxed structure and formation energy", "method": {"name": "r²SCAN", "program": "dft", "known_error": "On compounds other than oxides and halides in our tests, it missed measured formation enthalpies by 0.06 eV per atom and volumes by 1.6% on average. Its competing phases and elements may have used any of our builds. Put on one zero, their energies agreed within 0.13 meV per atom in nine of ten, but about one magnetic run in fifty ended in another state."}, "notes": ["A learned potential took the relaxation's first steps, and DFT finished it. No distortion of lower symmetry was looked for, except any that an order of spins or orbitals brings, so the crystal may be unstable against one.", "The values with spin–orbit coupling rest on a further run, with no atom moved. All the others leave it out.", "The hull is built from a list of measured and predicted phases of these elements, in the same method. Most of those were relaxed by a learned potential and then loosely by DFT, which in a few left the potential's cell as it was.", "In our tests the cohesive energies of 22 transition metals missed by 0.4 eV per atom on average, and a compound carries its elements' errors in proportion.", "The states at the Fermi level are averaged over about 0.1 eV.", "A label such as Hf1 counts that element's sites, in the structure's order.", "Our list of phases has no other structure of this formula, so none was compared."], "values": {"formation_energy_eV_per_atom": -0.811, "energy_above_hull_meV_per_atom": 18, "cohesive_energy_eV_per_atom": 5.22, "band_gap_eV": 0.0, "states_at_fermi_level_per_eV_per_atom": 0.16, "unenhanced_sommerfeld_coefficient_mJ_per_K2_per_mol_of_atoms": 0.38, "density_g_per_cm3": 9.32, "volume_Å3_per_atom": 15.92, "magnetic_order": "none", "formation_energy_with_spin_orbit_eV_per_atom": -0.81, "band_gap_with_spin_orbit_eV": 0.0, "states_at_fermi_level_with_spin_orbit_per_eV_per_atom": 0.16, "dimensions_of_bonding": 3, "is_polar": true, "nearest_neighbours_Å": {"Ni–As": 2.34, "Zr–As": 2.6, "Hf–As": 2.72}, "neighbours": {"Hf1": "5 As (2 at 2.73, 1 at 2.77 and 2 at 2.78 Å), 6 Ni at 2.75 to 3.01 Å, 2 Zr at 3.30 and 3.41 Å and 2 Hf at 3.32 Å [1 more As at 3.67 Å]", "Hf2": "5 As (2 at 2.72, 1 at 2.74 and 2 at 2.77 Å), 6 Ni (3 at 2.75, 1 at 2.96 and 2 at 3.01 Å) and 2 Hf at 3.32 Å [1 more As at 3.40 Å]", "Zr": "5 As (1 at 2.60, 2 at 2.67 and 2 at 2.75 Å), 6 Ni at 2.85 to 3.10 Å and 2 Hf at 3.30 and 3.41 Å [1 more As at 3.61 Å]", "Ni1": "4 As (1 at 2.34, 2 at 2.36 and 1 at 2.44 Å), 2 Ni at 2.83 Å, 1 Zr at 2.85 Å and 3 Hf at 3.01 Å [NiAs₄ tetrahedron, angles 92 to 118°]", "Ni2": "4 As (2 at 2.36, 1 at 2.44 and 1 at 2.47 Å), 2 Ni at 2.64 Å, 3 Hf at 2.75 Å and 1 Zr at 3.10 Å [NiAs₄ tetrahedron, angles 104 to 115°]", "Ni3 and Ni4": "4 As at 2.38 to 2.53 Å, 2 Ni at 2.64 to 2.83 Å, 3 Hf at 2.75 to 2.96 Å and 2 Zr at 2.90 to 3.04 Å", "As1": "4 Ni (1 at 2.34, 2 at 2.46 and 1 at 2.47 Å), 1 Zr at 2.60 Å and 2 Hf at 2.77 Å", "As2": "4 Ni (2 at 2.38 and 2 at 2.44 Å) and 3 Hf (2 at 2.72 and 1 at 2.77 Å)", "As3": "4 Ni (2 at 2.36, 1 at 2.44 and 1 at 2.52 Å), 3 Hf (2 at 2.73 and 1 at 2.74 Å) and 2 Zr at 2.75 Å", "As4": "4 Ni (2 at 2.36, 1 at 2.42 and 1 at 2.53 Å), 2 Zr at 2.67 Å and 2 Hf at 2.78 Å"}, "shortest_distances_of_other_pairs_Å": {"Zr–Zr": 3.8}, "lowest_mixture_of_other_formulas": [{"formula": "Zr2Ni3As3", "space_group": "Pnma", "share_of_atoms": 0.364, "formation_energy_eV_per_atom": -0.861, "structure_is_from": "OQMD"}, {"formula": "Hf3Ni3As4", "space_group": "I-43d", "share_of_atoms": 0.341, "formation_energy_eV_per_atom": -0.851, "structure_is_from": "Alexandria"}, {"formula": "Hf3Ni7As4", "space_group": "C2/m", "share_of_atoms": 0.159, "formation_energy_eV_per_atom": -0.669, "structure_is_by_analogy": true}, {"formula": "HfNiAs", "space_group": "P6_3/mmc", "share_of_atoms": 0.136, "formation_energy_eV_per_atom": -0.868, "structure_is_from": "Alexandria"}], "energy_above_that_mixture_meV_per_atom": 18}, "structure": {"cell": {"a": 6.415, "b": 3.8, "c": 7.185, "beta": 89.96}, "sites": [["Hf", "1a", 0, 0, 0], ["Hf", "1b", 0.0497, 0.5, 0.6231], ["Zr", "1a", 0.5085, 0, 0.1362], ["Ni", "1a", 0.382, 0, 0.7559], ["Ni", "1a", 0.9111, 0, 0.3747], ["Ni", "1b", 0.1633, 0.5, 0.2535], ["Ni", "1b", 0.6824, 0.5, 0.8728], ["As", "1a", 0.289, 0, 0.4406], ["As", "1a", 0.753, 0, 0.6832], ["As", "1b", 0.2964, 0.5, 0.935], ["As", "1b", 0.7893, 0.5, 0.2118]], "relaxed_in": "r²SCAN", "before_relaxation": {"source": "a calculated one from the Open Quantum Materials Database", "space_group": "Pm", "cell": {"a": 6.435, "b": 3.816, "c": 7.258, "beta": 90.15}, "sites": [["Hf", "1a", 0, 0, 0], ["Hf", "1b", 0.052, 0.5, 0.6251], ["Zr", "1a", 0.5091, 0, 0.1373], ["Ni", "1a", 0.3845, 0, 0.7569], ["Ni", "1a", 0.9125, 0, 0.3761], ["Ni", "1b", 0.1671, 0.5, 0.2556], ["Ni", "1b", 0.6804, 0.5, 0.8722], ["As", "1a", 0.2932, 0, 0.4425], ["As", "1a", 0.7545, 0, 0.6825], ["As", "1b", 0.2966, 0.5, 0.937], ["As", "1b", 0.7911, 0.5, 0.2117]]}}, "notes_on_the_results": {"notes": ["Through its 5 As, Hf1 shares edges with 4 Hf, 2 Zr and 6 Ni, and corners with 4 Zr and 8 Ni. Through its 5 As, Hf2 shares edges with 4 Hf and 6 Ni, and corners with 4 Zr and 8 Ni. Through its 5 As, Zr shares edges with 2 Hf, 2 Zr and 6 Ni, and corners with 8 Hf and 8 Ni. Through its 4 As, each Ni shares edges with 3 Hf, 1 to 2 Zr and 2 Ni, and corners with 3 to 5 Hf, 0 to 3 Zr and 8 Ni (Ni–As–Ni 101 to 128°).", "The formation energy is relative to hcp Hf, ω-Zr (lower in r²SCAN than its usual form), ferromagnetic fcc Ni and black As (not its usual form).", "No lower state came from starting with parallel spins.", "It has no gap, as the valence and conduction bands overlap, by at least 0.34 eV.", "With spin–orbit coupling it has no gap, as the valence and conduction bands overlap by at least 0.31 eV. Without it there is none, as they overlap by at least 0.34 eV. The two overlaps come from different k-points, so a change in them needn't all be the coupling's."]}, "run_times": {"relaxation_and_ground_state": ["The learned potential PET-OMat, first guess at the structure, which DFT may not use (11 atoms): 11 s on 4 vCPUs (AMD EPYC).", "r²SCAN single point, 2 runs (11 atoms): 31 s (192 k-points, light settings) and 48 s (48 k-points, spin-polarised) on 4 vCPUs (AMD EPYC).", "r²SCAN single point, 3 runs (11 atoms): from 18 s (192 k-points, spin-polarised, light settings) to 27 s (500 k-points) on 16 vCPUs (AMD EPYC), summing to 64 s.", "r²SCAN relaxation (11 atoms, 216 k-points, 6 steps): 25 s on 16 vCPUs (AMD EPYC).", "r²SCAN single point with band energies, 4 runs (11 atoms, 252 k-points): from 15 s (bands at 30 k-points) to 86 s (bands at 1,147 k-points) on 16 vCPUs (AMD EPYC), summing to 2.7 min.", "r²SCAN single point with density of states (11 atoms, 96 k-points, 768-point k-mesh for the density of states): 19 s on 16 vCPUs (AMD EPYC).", "r²SCAN+SOC single point with density of states (11 atoms, 96 k-points, 768-point k-mesh for the density of states): 4.5 min on 16 vCPUs (Intel Xeon).", "r²SCAN+SOC single point with band energies (11 atoms, 96 k-points, bands at 15 k-points): 36 s on 16 vCPUs (AMD EPYC).", "Together these used 2.7 vCPU-hours."]}}